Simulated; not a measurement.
{"formula": "SrPt3P", "space_group": "P4mm", "property": "relaxed structure and formation energy", "method": {"name": "r²SCAN", "program": "our DFT code", "known_error": "On compounds other than oxides and halides in our tests, it missed measured formation enthalpies by 0.06 eV per atom and volumes by 1.6% on average. Its competing phases and elements may have used any of our builds. Put on one zero, their energies agreed within 0.13 meV per atom in nine of ten, but about one magnetic run in fifty ended in another state."}, "notes": ["A learned potential took the relaxation's first steps, and DFT finished it. No distortion of lower symmetry was looked for, except any that an order of spins or orbitals brings, so the crystal may be unstable against one.", "The values with spin–orbit coupling rest on a further run, with no atom moved. All the others leave it out. In our tests on six compounds, our DFT code and VASP differed by 0.01 eV per atom on average in the coupling's effect on the formation energy.", "The hull is built from a list of measured and predicted phases of these elements, in the same method. Most of those were relaxed by a learned potential and then loosely by DFT, which in a few left the potential's cell as it was.", "In our tests the cohesive energies of 22 transition metals missed by 0.4 eV per atom on average, and a compound carries its elements' errors in proportion.", "The states at the Fermi level are averaged over about 0.1 eV.", "A label such as Pt1 counts that element's sites, in the structure's order.", "The formation energy is relative to fcc Sr (ferromagnetic in r²SCAN, unlike the real metal; the moments lower that metal by about 8 meV per Sr atom), fcc Pt and black P (measured enthalpies usually start from red P or else from white P, which lies higher)."], "structure": {"cell": {"a": 4.131, "c": 5.375}, "sites": [["Sr", "1a", 0, 0, 0], ["Pt", "1b", 0.5, 0.5, 0.1412], ["Pt", "2c", 0.5, 0, 0.5043], ["P", "1b", 0.5, 0.5, 0.7231]], "relaxed_in": "r²SCAN", "before_relaxation": {"source": "a guess, made by putting other elements into another crystal's structure, and relaxing or resizing it with learned potentials", "space_group": "P4mm", "cell": {"a": 4.135, "c": 5.356}, "sites": [["Sr", "1a", 0, 0, 0], ["Pt", "1b", 0.5, 0.5, 0.1424], ["Pt", "2c", 0.5, 0, 0.5097], ["P", "1b", 0.5, 0.5, 0.722]]}}, "values": {"formation_energy_eV_per_atom": -0.927, "energy_above_hull_meV_per_atom": 9, "cohesive_energy_eV_per_atom": 5.37, "band_gap_eV": 0.0, "states_at_fermi_level_per_eV_per_atom": 0.63, "unenhanced_sommerfeld_coefficient_mJ_per_K2_per_mol_of_atoms": 1.49, "density_g_per_cm3": 12.74, "volume_Å3_per_atom": 18.34, "magnetic_order": "none", "formation_energy_with_spin_orbit_eV_per_atom": -0.886, "band_gap_with_spin_orbit_eV": 0.0, "states_at_fermi_level_with_spin_orbit_per_eV_per_atom": 0.64, "dimensions_of_bonding": 3, "is_polar": true, "nearest_neighbours_Å": {"Pt–P": 2.25, "Sr–Pt": 3.02}, "neighbours": {"Sr": "12 Pt (4 at 3.02, 4 at 3.37 and 4 at 3.41 Å) and 4 P at 3.28 Å", "Pt1": "1 P at 2.25 Å, 4 Pt at 2.84 Å and 4 Sr at 3.02 Å", "Pt2": "2 P at 2.38 Å (121° apart), 6 Pt (2 at 2.84 and 4 at 2.92 Å) and 4 Sr (2 at 3.37 and 2 at 3.41 Å)", "P": "5 Pt (1 at 2.25 and 4 at 2.38 Å) and 4 Sr at 3.28 Å"}, "lowest_mixture_of_other_formulas": [{"formula": "Sr2Pt8P", "space_group": "Amm2", "share_of_atoms": 0.4, "formation_energy_eV_per_atom": -0.791, "structure_is_by_analogy": true}, {"formula": "SrPt6P2", "space_group": "Pa-3", "share_of_atoms": 0.327, "formation_energy_eV_per_atom": -0.749, "structure_is_from": "the Materials Project"}, {"formula": "SrPtP", "space_group": "P2_13", "share_of_atoms": 0.273, "formation_energy_eV_per_atom": -1.261, "structure_is_by_analogy": true}], "energy_above_that_mixture_meV_per_atom": -22}, "measured": ["Measured on SrPt3P (P4/nmm): Sommerfeld coefficient 2.54 mJ/(K²·mol of atoms) (polycrystal, specific heat).", "Measured on SrPt3P (P4/nmm): band gap 0 eV (a metal, no gap)."], "notes_on_the_results": {"notes": ["Through its 4 P, Sr shares edges with 4 Sr, and corners with 4 Sr (Sr–P–Sr 126°). That count leaves out Pt.", "The crystal lies 9 meV per atom above another structure of this formula, one from our own calculations in space group P4/nmm. That structure has a formation energy of −0.937 eV per atom and 18.4 Å³ per atom, and is listed with 10 atoms in its primitive cell. On its own mesh of k-points, that structure's gap is zero in r²SCAN.", "The relaxed crystal is itself among the listed phases, one built by analogy with a form of SrPd₃P.", "No lower state came from starting with parallel or opposed spins."]}, "run_times": {"relaxation_and_ground_state": ["The learned potential PET-MAD, first guess at the structure, which DFT may not use (5 atoms): 13 s on 4 vCPUs (AMD EPYC).", "Our DFT code, r²SCAN single point, 13 runs: from 8 s (5 atoms, 400 k-points, light settings) to 45 s (10 atoms, 180 k-points, spin-polarised, light settings) on 4 vCPUs (Intel Xeon), summing to 4.5 min.", "Our DFT code, r²SCAN relaxation, 2 runs (5 atoms): 24 s (392 k-points, 6 steps) and 34 s (972 k-points, 5 steps) on 4 vCPUs (Intel Xeon).", "Our DFT code, r²SCAN single point with band energies (5 atoms, 490 k-points, bands at 228 k-points): 20 s on 4 vCPUs (Intel Xeon).", "Our DFT code, r²SCAN single point with density of states (5 atoms, 216 k-points, 1,728-point k-mesh for the density of states): 32 s on 4 vCPUs (Intel Xeon).", "Our DFT code, r²SCAN+SOC single point with density of states (5 atoms, 216 k-points, 1,728-point k-mesh for the density of states): 18 s on 16 vCPUs (Intel Xeon).", "Together these used 31 vCPU-minutes."]}}